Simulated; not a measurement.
{"formula": "La6Bi3Sb2Se", "space_group": "C2/m", "property": "plasma frequency and Fermi velocity", "method": {"name": "r²SCAN+rVV10", "program": "The DFT code and BoltzTraP2 26.3.1", "known_error": "In our tests on 28 metals, its plasma frequencies missed the measured ones by 13% in the median and were mostly too high, most of all in the magnets Fe and FeSn, at 1.7 and 2.6 times the measured."}, "notes": ["BoltzTraP2 interpolated the bands from 144 irreducible k-points. The sums over the Fermi surface are at 300 K, without spin–orbit coupling. The plasma frequency is Drude's, unscreened. All electrons are taken to have one mean free path λ, which isn't calculated. Correlations that make electrons heavier are left out."], "structure": {"cell": {"a": 20.048, "b": 4.602, "c": 9.21, "beta": 103.29}, "sites": [["La", "4i", 0.1633, 0, 0.5845], ["La", "4i", 0.1677, 0, 0.0812], ["La", "4i", 0.4998, 0, 0.2566], ["Bi", "2a", 0, 0, 0], ["Bi", "4i", 0.3329, 0, 0.6652], ["Sb", "4i", 0.3348, 0, 0.1688], ["Se", "2c", 0, 0, 0.5]], "relaxed_in": "r²SCAN+rVV10", "starting_structure": "a calculated one from the Alexandria database"}, "values": {"plasma_frequency_eV": 2.57, "rms_fermi_velocity_1e5_m_per_s": 6.14, "resistivity_times_mean_free_path_1e-16_ohm_m2": 46.8, "lowest_plasma_frequency_eV": 2.27, "highest_plasma_frequency_eV": 2.79, "resistivity_times_mean_free_path_along_best_axis_1e-16_ohm_m2": 40.7, "resistivity_times_mean_free_path_along_worst_axis_1e-16_ohm_m2": 59.4}, "ground_state": {"method": "r²SCAN+rVV10", "program": "dft", "energy_above_hull_meV_per_atom": 7, "magnetic_order": "none"}, "notes_on_the_results": {"notes": ["The plasma frequency is 2.79 eV along b, 2.64 normal to the ab plane and 2.27 along a, with a root mean square of 2.57. On their own k-mesh, these sums have 0.23 states per eV and atom at the Fermi level.", "The resistivity times λ is 40.7 × 10⁻¹⁶ Ω m² along b, 44.1 normal to the ab plane and 59.4 along a, with a harmonic mean of 46.8."]}, "run_times": {"this_property": ["r²SCAN+rVV10 single point with band energies, 3 runs (12 atoms, 135 k-points): from 20 s (bands at 58 k-points) to 45 s (bands at 320 k-points) on 16 vCPUs (AMD EPYC), summing to 91 s.", "BoltzTraP2, band interpolation and Boltzmann transport, 2 runs (12 atoms, 4 bands): 4 s (58 irreducible k-points) and 5 s (144 irreducible k-points) on 4 vCPUs (Intel Xeon).", "Together these used 25 vCPU-minutes."]}}